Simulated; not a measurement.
{"material": "amorphous As₃₉Se₄₂S₁₉", "nominal_atomic_percent": {"As": 39.0, "S": 19.0, "Se": 42.0}, "how_its_cells_were_made": "A learned potential (a NEP) cooled 6 melts of about 100 atoms (starting temperature 1200 K) at 0.7 K/ps, under 0.3 GPa, and another, PET-MAD, annealed them. VASP, in r²SCAN+rVV10 without spin, then relaxed each glass's atoms and volume at 0 K. The melts were cooled under a load, which was chosen to bring six trial glasses near their measured densities. So fast a quench leaves more disorder than a real glass has, and the composition may really crystallise or unmix.", "cell": "Number 2 of 6. One cell's values scatter about the glass's.", "atoms_in_the_cell": {"As": 40, "S": 19, "Se": 43}, "structure": {"method": "A learned potential's quench, last relaxed in r²SCAN+rVV10 by our DFT code.", "cubic_cell_side_angstrom": 14.231, "positions_angstrom": {"As": [[5.84, 3.81, 5.27], [4.96, 12.88, 10.82], [10.23, 0.7, 2.67], [6.72, 3.16, 1.54], [0.4, 8.66, 11.17], [10.83, 2.87, 6.5], [0.93, 14.16, 8.55], [0.53, 12.25, 11.65], [7.32, 13.6, 6.91], [10.17, 1.74, 11.41], [1.18, 5.55, 12.3], [5.68, 14.11, 1.51], [12.43, 3.8, 12.72], [11.21, 9.58, 5.29], [14.18, 4.01, 1.76], [13.98, 10.31, 1.02], [3.03, 1.29, 6.23], [9.6, 7.0, 7.54], [7.11, 1.28, 9.74], [12.14, 5.73, 5.27], [11.24, 11.89, 2.93], [9.6, 10.01, 0.47], [3.27, 10.96, 13.28], [7.65, 5.91, 3.52], [13.38, 6.94, 9.75], [0.79, 7.96, 4.44], [12.55, 12.36, 9.18], [9.59, 7.9, 9.91], [2.65, 12.01, 2.5], [4.04, 4.72, 0.13], [13.4, 6.94, 0.45], [7.21, 13.65, 4.42], [6.97, 8.7, 11.67], [1.63, 12.43, 5.76], [1.59, 8.05, 7.81], [6.88, 8.05, 0.91], [7.22, 10.76, 9.07], [7.8, 9.33, 5.23], [10.98, 13.8, 6.79], [11.91, 10.69, 12.29]], "S": [[11.92, 13.8, 3.9], [12.59, 12.9, 12.02], [5.01, 12.39, 13.06], [7.66, 8.21, 7.17], [12.24, 5.23, 1.36], [2.62, 12.78, 7.78], [7.3, 3.47, 10.19], [11.45, 8.31, 7.14], [6.02, 3.87, 13.73], [7.17, 12.55, 10.47], [0.35, 5.1, 10.18], [9.7, 10.98, 12.62], [1.32, 0.37, 5.07], [12.52, 12.13, 6.84], [9.41, 12.92, 2.04], [5.47, 5.27, 3.48], [0.38, 9.21, 6.26], [2.23, 7.47, 11.77], [12.4, 1.33, 7.02]], "Se": [[6.03, 1.27, 7.54], [9.08, 7.68, 14.23], [1.57, 0.02, 10.87], [8.7, 1.3, 4.46], [10.35, 2.9, 13.53], [11.39, 6.78, 11.19], [12.45, 12.14, 0.84], [3.01, 4.83, 7.12], [12.44, 2.26, 10.82], [7.27, 10.43, 0.94], [0.6, 10.89, 3.19], [5.39, 5.22, 7.11], [3.71, 10.19, 1.3], [7.7, 6.63, 10.66], [3.75, 0.96, 0.46], [3.23, 7.68, 4.7], [8.13, 4.72, 5.56], [3.14, 4.14, 12.21], [12.0, 4.75, 7.48], [14.16, 2.66, 13.99], [5.26, 1.02, 11.23], [3.68, 11.66, 4.64], [1.26, 6.09, 1.41], [0.3, 5.74, 5.35], [3.23, 2.9, 1.64], [7.66, 1.09, 0.68], [11.59, 3.55, 4.29], [8.66, 4.54, 1.75], [5.3, 0.75, 3.72], [12.5, 8.58, 1.94], [11.9, 10.14, 9.9], [2.88, 3.53, 5.18], [5.37, 9.53, 10.04], [5.36, 7.83, 13.23], [1.5, 12.57, 13.84], [9.5, 3.49, 9.86], [9.63, 8.24, 4.02], [1.52, 9.86, 9.4], [10.43, 13.45, 9.21], [3.7, 8.62, 6.8], [5.94, 11.61, 7.17], [9.39, 11.06, 5.89], [1.95, 2.09, 8.26]]}}, "density": {"method": "The volume that VASP's r²SCAN+rVV10 gave after the learned potential's quench.", "known_error": "It was about 4% under the measured density in 32 chalcogenide glasses and films.", "g_per_cm3": 4.03}, "thermal_conductivity": {"method": "Calculated by the harmonic theory of Allen and Feldman, in r²SCAN+rVV10 without spin, by our plane-wave PAW DFT code. That relaxed the cell's atoms again at its volume, to 0.003 eV/Å, and found its force constants by perturbation theory, at 300 eV and Γ. They were interpolated to 4×4×4 wavevectors, with the long-ranged forces of the Born charges. A mode's diffusivity sums its couplings to the others by the heat flux, and we gave that sum's delta function a Gaussian's standard deviation of 0.44 meV, which is four spacings of the lower half of the modes. The modes have Bose–Einstein statistics, and the structure is frozen at every temperature. Anharmonicity, the long free paths of sound waves, any electrons' heat and a film's interfaces are left out.", "known_error": "It usually reads low, and it failed its check on changes. For about 35 chalcogenide glasses and films at room temperature, it gave a median of about 0.75 of the measured value, and 0.6 to 1.15 for eight in ten. Most bulk selenides read about 0.7, as did Ge₂Sb₂Te₅, the best-measured film, while one laboratory's films and two Te-rich glasses mostly read high. It followed the changes among bulk Ge–Ga–Se glasses, but among like tellurides it did worse than assuming none. Other temperatures are unchecked, and many such glasses soften or crystallise below 600 K.", "at_300_k_w_per_m_k": 0.138, "along_x_y_and_z_at_300_k_w_per_m_k": [0.127, 0.143, 0.143], "by_temperature_w_per_m_k": {"100 K": 0.123, "150 K": 0.131, "200 K": 0.135, "250 K": 0.137, "300 K": 0.138, "400 K": 0.139, "500 K": 0.139, "600 K": 0.14}}, "dielectric_response": {"method": "Perturbation theory in r²SCAN+rVV10 by our DFT code, on one shifted k-point, with the ions' part from the harmonic modes at Γ. One soft mode can dominate that part in a cell.", "known_error": "These weren't checked against measurements, and defect levels in a quenched cell's gap can inflate them. In 99 chalcogenide cells the electronic constant was a median 6% above that of a method in VASP, and the static one 9%. In this cell, the program warned that the k-points may be too few for this response.", "electronic_dielectric_constant": 7.61, "static_dielectric_constant": 10.7, "mean_born_charges_e": {"As": 1.82, "S": -1.45, "Se": -1.05}}, "run_times": ["r²SCAN+rVV10 relaxation, perturbation theory with a field and Allen–Feldman sums in our DFT code (102 atoms): 1,115 s on 16 vCPUs (AMD EPYC)."]}